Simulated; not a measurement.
{"formula": "Sr3Si0.375Ge0.625O", "space_group": "Pnma", "property": "random alloy", "of": {"alloy": "Sr3Si1-xGexO", "x": 0.625}, "method": {"name": "r²SCAN+rVV10 on a special quasirandom cell of 120 atoms, at 0 K and without the entropy of mixing; the gap is HSE06's without spin–orbit coupling, self-consistent on one k-point, plus what a dense mesh adds in the end members, and with degenerate band edges averaged", "program": "The DFT code, and icet 4.0 for the arrangement", "known_error": "In our tests on 27 semiconductors to which it gave under 1 eV, HSE06 missed the measured gap by 0.2 eV on average; in 15 alloys, mostly of tetrahedral semiconductors, its bowing was 0.2 eV off on average."}, "values": {"band_gap_eV": 0.71, "band_gap_with_spin_orbit_eV": 0.68, "gap_type": "direct", "valence_top_at": "Γ", "conduction_bottom_at": "Γ", "bowing_at_this_x_eV": 0.06, "end_members_gaps_in_this_structure_eV": {"Sr3SiO": 0.7, "Sr3GeO": 0.73}, "mixing_energy_meV_per_atom": 0.0, "interaction_parameter_eV_per_shared_site": 0.0, "formation_energy_eV_per_atom": -1.597, "density_g_per_cm3": 4.38, "volume_Å3_per_atom": 25.38, "volume_above_vegards_law_percent": 0.0}, "structure": {"cell": {"a": 7.103, "b": 10.054, "c": 7.109}, "sites": [["Sr", "4c", 0.0067, 0.25, 0.0566], ["Sr", "8d", 0.2242, 0.0292, 0.724], [{"Si": 0.375, "Ge": 0.625}, "4c", 0.4817, 0.25, -0.0043], ["O", "4a", 0, 0, 0]], "relaxed_in": "r²SCAN+rVV10", "starting_structure": "one between the relaxed Sr3SiO and Sr3GeO, both begun in the structure of Sr3SiO, which is a measured one from the Crystallography Open Database"}, "ground_state": {"method": "r²SCAN+rVV10", "program": "dft", "energy_above_hull_meV_per_atom": 0}, "notes_on_the_results": {"notes": ["The gap with spin–orbit coupling is HSE06's, less the 0.03 eV that the coupling takes from r²SCAN+rVV10's gap in this cell.", "The structure is the supercell's average, in Sr3SiO's symmetry, and the atoms lie up to 0.01 Å from its sites. A learned potential took the relaxation's first steps, and DFT finished it.", "The formation energy is relative to fcc Sr (ferromagnetic in r²SCAN+rVV10, unlike the real metal; the moments lower that metal by about 8 meV per Sr atom), diamond Ge, diamond Si and O₂ molecules."]}, "run_times": {"this_property": ["r²SCAN+rVV10 single point (20 atoms, 24 k-points, spin-polarised): 26 s on 4 vCPUs (AMD EPYC).", "r²SCAN+rVV10 single point (20 atoms, 72 k-points): 9 s on 16 vCPUs (AMD EPYC).", "r²SCAN+rVV10 relaxation (20 atoms, 36 k-points, 5 steps): 12 s on 16 vCPUs (AMD EPYC).", "r²SCAN+rVV10 single point with band energies, 2 runs (20 atoms, 54 k-points): 6 s (bands at 5 k-points) and 16 s (bands at 74 k-points) on 16 vCPUs (AMD EPYC).", "The learned potential PET-MAD, first guess at the structure, which DFT may not use (20 atoms): 14 s on 4 vCPUs (AMD EPYC).", "r²SCAN+rVV10 single point, 3 runs (20 atoms): from 33 s (48 k-points) to 52 s (24 k-points, spin-polarised) on 4 vCPUs (Intel Xeon), summing to 2.0 min.", "r²SCAN+rVV10 single point (20 atoms, 72 k-points): 11 s on 16 vCPUs (Intel Xeon).", "r²SCAN+rVV10 relaxation, 2 runs: 16 s (20 atoms, 36 k-points, 5 steps) and 5.6 min (120 atoms, 2×2×2 k-mesh, 4 steps) on 16 vCPUs (Intel Xeon).", "r²SCAN+rVV10 single point with band energies, 3 runs: from 6 s (20 atoms, 54 k-points, bands at 5 k-points) to 56 s (120 atoms, 1 k-point, bands at 1 k-point) on 16 vCPUs, summing to 87 s.", "r²SCAN+rVV10 single point with band energies, 2 runs (20 atoms, 6 k-points, bands at 1 k-point): 12 to 16 s each on 4 vCPUs (Intel Xeon).", "The learned potential PET-MAD, relaxations of the shaken end members, with the choice of their supercell (120 atoms): 42 s on 4 vCPUs (Intel Xeon).", "HSE06 single point with band energies, 2 runs (20 atoms, 32 k-points, bands at 1 k-point): 41 to 52 s each on 32 vCPUs (Intel Xeon).", "HSE06 single point with band energies, 2 runs (20 atoms, 6 k-points, bands at 1 k-point): 42 to 66 s each on 16 vCPUs (Intel Xeon).", "icet and the learned potential PET-MAD, search for a special quasirandom structure, and its relaxation to start DFT from (120 atoms): 51 s on 4 vCPUs (AMD EPYC).", "r²SCAN+rVV10+SOC single point with band energies, 3 runs (bands at 1 k-point): from 12 s (20 atoms, 6 k-points) to 4.3 min (120 atoms, 1 k-point) on 16 vCPUs (Intel Xeon), summing to 4.8 min.", "HSE06 single point with unfolded bands (120 atoms, 1 k-point, bands at 1 k-point): 58 min on 32 vCPUs (Intel Xeon).", "Together these used 36 vCPU-hours.", "Its runs, timed or not, include those on its pure end members."]}}